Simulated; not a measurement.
{"formula": "Ni6Si2B", "space_group": "P-62m", "property": "optical response and colour of a metal", "method": {"name": "r²SCAN", "program": "dft", "known_error": "In our tests on 21 metals, its reflectance near 633 nm missed the measured one by 4 percentage points in the median, but by 19 to 28 in copper, TiN and AuAl₂, and in an earlier test by 38 in VN."}, "notes": ["The spectrum is that of independent particles, without local fields or spin–orbit coupling. The free electrons' damping isn't calculated, but taken as 0.1 eV. The transitions between bands are smeared by 0.1 eV, and their lifetimes, which would smooth peaks and dips, are left out.", "A reflectance is a flat surface's at normal incidence, and the colour is that of its mirror reflection in daylight. They and ε are means over polarisations. The film is free-standing and has that mean ε, and the sunlight is AM1.5G. The sphere is far smaller than the wavelength, and a value for a range is a mean over photon energy.", "The lowest plasmon is taken as the first energy at which ε₁ rises through zero with an ε₂ under 2, or under 5 if that zero is sharp. The strongest peak of energy loss can lie far higher. Over 8 eV ε₁ often grazes zero, so the plasmon can be many eV wide, and another zero could have counted. Its energy hasn't been tested against measurement."], "values": {"unscreened_plasma_energy_of_free_electrons_eV": 4.23, "least_unscreened_plasma_energy_over_polarisations_eV": 3.66, "polarisation_of_plasmon_and_onset": "along c", "lowest_plasmon_eV": 16.76, "interband_onset_eV": null, "reflectance_percent": {"450 nm": 48, "550 nm": 52, "633 nm": 51, "650 nm": 51}, "permittivity_at_633_nm": {"ε1": 4.4, "ε2": 21}, "interband_ε2": {"0.5 eV": 31, "0.75 eV": 27, "1 eV": 23, "1.25 eV": 21, "1.5 eV": 20, "2 eV": 21, "3 eV": 12, "5 eV": 8.1}, "colour_CIELAB": {"L*": 77, "a*": -1, "b*": 4, "C*": 4}, "sunlight_absorbed_by_an_opaque_piece_percent": 46, "daylight_through_a_10_nm_film_percent": 23, "width_of_hyperbolic_range_eV": 0.0, "absorption_of_a_small_sphere_in_water_um2_per_um3": {"400 to 700 nm": 15, "700 to 1350 nm": 6.2}, "mean_interband_ε2_from_800_to_2500_nm": 24}, "structure": {"cell": {"a": 6.065, "c": 2.826}, "sites": [["Ni", "3f", 0.2451, 0, 0], ["Ni", "3g", 0.6106, 0, 0.5], ["Si", "2c", "1/3", "2/3", 0], ["B", "1b", 0, 0, 0.5]], "relaxed_in": "r²SCAN", "starting_structure": "a measured one from the Crystallography Open Database"}, "ground_state": {"method": "r²SCAN", "program": "dft", "energy_above_hull_meV_per_atom": 0, "magnetic_order": "none"}, "notes_on_the_results": {"notes": ["The DFT code found the electrons' ground state again for the spectrum, with its own PAW datasets, at the structure that an earlier build had relaxed. The spectrum's ε₁ includes, at each photon energy, the part from the empty bands above those that are summed, and from the atoms' cores where their datasets allow that.", "The free electrons' plasma energy is 4.23 eV (3.7 across c and 5.2 along c). The plasmon is given for light polarised along c, where the crystal conducts best. That polarisation's ε₁ first rises through zero at 1.25 eV, but with an ε₂ of 15 that is too damped to count as a plasmon. The lowest zero that is sharp, or has little loss, is the plasmon at 16.76 eV.", "Up to 8 eV, the mean ε₂ of the transitions between bands has a local peak of 10 at 5.6 eV. For light polarised along c, the ε₂ of the transitions between bands is already over 1 at 0.3 eV, the lowest energy that is looked at, so no onset is given. A clear window, in which it stays under 1 just above the plasmon, is looked for only where the plasmon lies under 5 eV.", "At 633 nm, depending on the polarisation, it reflects 54% across c and 45% along c, a contrast of 10 points by the unrounded values.", "The absorption of a small sphere of it in water has no strong, clear peak between 0.5 and 5 eV, but rises to 43 μm² per μm³ by 5 eV. The sphere's plasmon needs ε₁ near −3.5 and a small ε₂.", "From 5.99 eV to 7.10 eV, ε₁ is negative for one polarisation and positive for another, and that is the widest of several such stretches. But to count as hyperbolic it has to be larger in size than ε₂ in both, and no such range is 0.05 eV wide. Within that stretch it comes nearest at 6.60 eV, where ε is −1.4 + 8.2i across c and 1.7 + 9.7i along c.", "ε₁ only grazes zero at the plasmon of 16.76 eV, so a small change in ε₁ would remove that crossing. At energies just above the plasmon it stays under 0.03, and it turns negative again at 16.99 eV. Its widest positive stretch after that is from 21.30 eV to the spectrum's end, at 24.00 eV."]}, "run_times": {"this_property": ["r²SCAN single point with independent-particle optics (9 atoms, 735 k-points, 62 empty bands, k·p interpolation between the k-points): 63 s on 16 vCPUs (Intel Xeon)."]}}